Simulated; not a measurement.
{"formula": "Ga2TeS4", "space_group": "I4/m", "property": "effective masses", "method": {"name": "r²SCAN+rVV10 without spin–orbit coupling or phonons, as the bare bands' conductivity masses, averaged over each edge's carriers at 300 K", "program": "The DFT code and BoltzTraP2 26.3.1", "known_error": "In our tests against HSE06 with spin–orbit coupling, r²SCAN's mean masses were 8% off for the electrons of 12 semiconductors and 13% off for the holes of nine, which were mostly too light."}, "notes": ["A carrier's mass is the harmonic mean over directions.", "The distance to the next band is the least at one k-point, among the states within 0.1 eV of the edge.", "Coordinates of k are in the reciprocal axes of the conventional cell.", "The remaining notes are on the crystal's structure and ground state.", "The gap in r²SCAN+rVV10 is typically 20 to 30% too narrow, by our tests."], "structure": {"cell": {"a": 7.246, "c": 6.138}, "sites": [["Ga", "4d", 0, 0.5, 0.25], ["Te", "2a", 0, 0, 0], ["S", "8h", 0.1662, 0.333, 0]], "relaxed_in": "r²SCAN+rVV10", "starting_structure": "a calculated one from the Alexandria database"}, "values": {"electron_mass_mₑ": 0.42, "electron_masses_by_direction_mₑ": {"in the ab plane": 0.37, "along c": 0.59}, "electron_density_of_states_mass_mₑ": 1.1, "effective_density_of_conduction_states_at_300_K_per_cm3": 2.9e+19, "conduction_bottom_at": "near k = (0.27, 0.17, 0)", "distance_to_the_next_conduction_band_eV": 0.48, "hole_mass_mₑ": 1.0, "hole_masses_by_direction_mₑ": {"in the ab plane": 1.2, "along c": 0.78}, "hole_density_of_states_mass_mₑ": 1.5, "effective_density_of_valence_states_at_300_K_per_cm3": 4.8e+19, "valence_top_at": "near k = (0, 0, 0.52)", "distance_to_the_next_valence_band_eV": 1.1}, "ground_state": {"method": "r²SCAN+rVV10", "program": "dft", "energy_above_hull_meV_per_atom": 8, "magnetic_order": "none"}, "run_times": {"this_property": ["r²SCAN+rVV10 single point with band energies, 2 runs (7 atoms, 4×4×4 k-mesh): 8 s (bands at 1 k-point) and 10 s (bands at 52 k-points) on 4 vCPUs (AMD EPYC).", "r²SCAN+rVV10 single point with band energies, 5 runs (7 atoms, 4×4×4 k-mesh): from 6 s (bands at 249 k-points) to 11 s (bands at 320 k-points) on 16 vCPUs (AMD EPYC), summing to 42 s.", "BoltzTraP2, band interpolation and Boltzmann transport (7 atoms, 4 bands, 793 irreducible k-points): 35 s on 4 vCPUs (AMD EPYC).", "Together these used 15 vCPU-minutes."]}}